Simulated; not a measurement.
{"material": "Im-3m Ta(110) on I4/mcm Ta₂B(211)", "family": "joints between two conductors", "design": {"substrate": "Ta2B", "film": "Ta", "fit": 1}, "method": "One abrupt interface between two stoichiometric slabs in vacuum, at 0 K, with the film strained to the substrate. Indices are on the axes of each space group's standard setting. Each crystal was relaxed beforehand in r²SCAN+rVV10 in VASP. The learned potential PET-MAD ranked its faces and endings, and with D3 chose the arrangement, and but for magnetic metals and some other magnets set the film's thinning and inner displacements and each slab's far face, which DFT holds as they are. r²SCAN+rVV10 in our DFT code (PAW, 480 eV, dipole correction) relaxed up to 6 Å on each side of the interface, and the same atoms of each slab alone, for up to three pairs of endings. The values are those of the pair with the highest work of separation less the cost of its two cuts, which is the potential's less what the bare slabs gain in DFT.", "check_against_measurements": {"summary": "The works were compared with published values for 30 pairs. The 6 pairs of solid elements, whose values rest on estimated surface energies, were 0.27 J/m² off (root mean square), but the 24 of a metal on a carbide, nitride or boride, mostly measured as liquid drops and then raised by 28% (the median by which the solid metals' calculated surface energies exceed their liquids' measured surface tensions), were 1.3 J/m² too high on average, and their differences hardly beat predicting none (1.15 against 1.26 J/m²). The work functions of 41 faces, nearly all of elements, were 0.31 eV off, and 0.11 eV too low on average. Works between other compounds, and the distance, are unchecked. About a fifth of the library was added after this comparison: most of its magnets, ordered alloys and semimetals, every crystal of over 24 atoms, and those with Pr, Nd or a noble gas.", "properties": {"work of separation": {"bar": "missed, with an error in a change of 1.18 J/m², against a bar of 0.45 and 1.44 for predicting no change", "least_change_taken_as_resolved": "1.45 J/m²"}, "contact potential": {"bar": "missed, with an error in a change of 0.41 eV, against a bar of 0.30 and 0.82 for predicting no change", "least_change_taken_as_resolved": "0.45 eV"}}}, "warnings": ["Nothing tests how far the two crystals would react in time, or whether this interface could be grown. Other faces, endings or oxygen contents can give very different values."], "substrate": {"formula": "Ta2B", "space_group": "I4/mcm", "lattice_lengths_A": [5.768, 5.768, 4.861], "face": "(211)", "cells_in_the_ending": 1, "outer_planes_before_relaxing": "TaB, Ta₂ at 0.6 Å, TaB at 1.0 Å, TaB at 2.4 Å", "on_the_relaxed_bare_face": "each element's outermost atom lies at a depth of 0.0 Å for B and 0.1 Å for Ta", "bare_work_function_eV": 4.61}, "film": {"formula": "Ta", "space_group": "Im-3m", "lattice_lengths_A": [3.294, 3.294, 3.294], "face": "(110)", "cells_in_the_ending": 1, "outer_planes_before_relaxing": "Ta, Ta at 2.3 Å", "note": "The lattice lengths are the unstrained crystal's, and the bare levels the strained film's.", "bare_work_function_eV": 4.9}, "fit": "9 cells of Ta(110) on 2 of Ta₂B(211), with [1-10] along [1-1-1], in 71.0 Å² and 117 atoms; the film is strained by +2.7% and +0.1% in the plane and −1.4% along its normal", "values": {"work_of_separation_J_per_m2": 5.6, "shortest_distance_across_A": 2.26, "contact_potential_eV": 0.3}, "standard_errors": {}, "definitions": {"work_of_separation_J_per_m2": "The energy to part the interface into two relaxed slabs, with the film still strained.", "shortest_distance_across_A": "The shortest distance between an atom of the substrate and one of the film.", "contact_potential_eV": "The film's work function less the substrate's, on the bare faces that join."}, "search": ["the learned potential PET-MAD, with D3's dispersion, relaxed 32 placings, and has a work of separation of 5.88 J/m² for this one", "Ta₂B ends, before relaxing and in one cell of its face, in TaB, Ta₂ at 0.6 Å, TaB at 1.0 Å, TaB at 2.4 Å"], "other_endings": [], "bonding": "shortest distance across 2.26 Å (Ta–B, the film's atom first); contacts within 1.17 times their covalent radii and 0.7 Å of both atoms' shortest: Ta–B 9.9 per nm² at 2.26–2.68 Å, Ta–Ta 31.0 per nm² at 2.65–3.39 Å", "structure": {"cell_A": [[4.748, 0.0, 0.0], [-2.031, 14.949, 0.0], [0.0, 0.0, 38.4]], "symbols": "B Ta Ta Ta Ta B B Ta Ta Ta Ta B B Ta Ta Ta Ta B B Ta Ta Ta Ta B B Ta Ta Ta Ta B B Ta Ta Ta Ta B B Ta Ta Ta Ta B B Ta Ta Ta Ta B B Ta Ta Ta Ta B B Ta Ta Ta Ta B B Ta Ta Ta Ta B B Ta Ta Ta Ta B Ta Ta Ta Ta Ta Ta Ta Ta Ta Ta Ta Ta Ta Ta Ta Ta Ta Ta Ta Ta Ta Ta Ta Ta Ta Ta Ta Ta Ta Ta Ta Ta Ta Ta Ta Ta Ta Ta Ta Ta Ta Ta Ta Ta Ta", "substrate_atoms": 72, "positions_from_the_learned_potential_A": [[0.86, 3.3, 7.65], [3.28, 7.02, 7.74], [3.2, 3.81, 7.83], [2.05, 1.26, 7.99], [0.88, 5.66, 8.24], [-0.2, 1.94, 8.31], [1.95, 7.22, 9.75], [0.84, 3.44, 9.94], [0.66, 0.34, 10.15], [3.28, 5.22, 10.19], [3.17, 2.16, 10.51], [0.96, 5.83, 10.65], [-0.48, 3.79, 11.98], [2.06, 7.36, 12.14], [1.98, 4.27, 12.47], [0.74, 1.78, 12.48], [-0.35, 6.18, 12.85], [3.11, 2.15, 13.04], [1.87, 0.4, 14.18], [-0.43, 3.85, 14.37], [4.23, 0.79, 14.75], [2.06, 5.75, 14.75], [1.9, 2.67, 15.08], [-0.25, 6.27, 15.21], [3.0, 4.19, 16.57], [1.81, 0.4, 16.72], [0.69, 4.78, 16.97], [4.3, 2.21, 17.04], [3.19, 6.6, 17.28], [2.02, 2.83, 17.46], [0.42, 0.68, 18.91], [3.04, 4.42, 19.03], [2.85, 1.34, 19.31], [0.79, 6.18, 19.28], [0.59, 3.08, 19.44], [3.29, 6.81, 19.57], [-0.16, 10.78, 7.65], [2.26, 14.49, 7.74], [2.19, 11.28, 7.83], [1.03, 8.74, 7.99], [-0.14, 13.14, 8.24], [-1.21, 9.42, 8.31], [0.94, 14.69, 9.75], [-0.18, 10.92, 9.94], [-0.36, 7.81, 10.15], [2.26, 12.7, 10.19], [2.15, 9.63, 10.51], [-0.05, 13.31, 10.65], [-1.49, 11.27, 11.98], [1.04, 14.84, 12.14], [0.97, 11.74, 12.47], [-0.28, 9.25, 12.48], [-1.37, 13.65, 12.85], [2.1, 9.62, 13.04], [0.85, 7.87, 14.18], [-1.45, 11.32, 14.37], [3.23, 8.27, 14.74], [1.02, 13.22, 14.78], [0.9, 10.16, 15.09], [-1.31, 13.72, 15.26], [2.0, 11.68, 16.61], [0.85, 7.88, 16.69], [-0.32, 12.27, 17.04], [3.33, 9.7, 17.03], [2.1, 14.09, 17.38], [1.05, 10.3, 17.47], [-0.46, 8.12, 18.81], [2.09, 11.82, 19.06], [1.99, 8.72, 19.29], [-0.27, 13.66, 19.41], [-0.32, 10.43, 19.46], [2.14, 14.32, 19.79], [2.76, 13.01, 30.75], [2.72, 11.35, 28.58], [2.76, 13.02, 26.25], [2.69, 11.35, 24.02], [2.76, 13.0, 21.7], [0.35, 11.35, 30.75], [0.31, 9.69, 28.58], [0.34, 11.35, 26.25], [0.24, 9.66, 23.93], [0.27, 11.54, 21.81], [2.69, 9.69, 30.75], [2.64, 8.03, 28.58], [2.68, 9.69, 26.25], [2.57, 8.05, 23.92], [2.45, 9.9, 21.71], [0.28, 8.03, 30.75], [0.23, 6.37, 28.58], [0.27, 8.03, 26.25], [0.16, 6.41, 23.87], [-0.03, 8.12, 21.36], [2.61, 6.37, 30.75], [2.57, 4.71, 28.58], [2.6, 6.37, 26.25], [2.56, 4.69, 23.94], [2.49, 6.39, 21.65], [0.2, 4.71, 30.75], [0.16, 3.05, 28.58], [0.19, 4.71, 26.25], [0.2, 3.02, 23.9], [0.27, 4.7, 21.68], [2.54, 3.05, 30.75], [2.49, 1.39, 28.58], [2.53, 3.05, 26.25], [2.55, 1.41, 23.97], [2.73, 2.99, 21.62], [0.12, 1.38, 30.75], [-1.95, 14.68, 28.58], [0.12, 1.39, 26.25], [-1.88, 14.7, 23.96], [0.36, 1.14, 21.39], [0.43, 14.67, 30.75], [0.38, 13.01, 28.58], [0.42, 14.68, 26.25], [0.41, 13.02, 24.05], [0.61, 14.66, 21.81]], "relaxed_positions_A": [[0.86, 3.3, 7.65], [3.28, 7.02, 7.74], [3.2, 3.81, 7.83], [2.05, 1.26, 7.99], [0.88, 5.66, 8.24], [-0.2, 1.94, 8.31], [1.95, 7.22, 9.75], [0.84, 3.44, 9.94], [0.66, 0.34, 10.15], [3.28, 5.22, 10.19], [3.17, 2.16, 10.51], [0.96, 5.83, 10.65], [-0.48, 3.79, 11.98], [2.06, 7.36, 12.14], [1.98, 4.27, 12.47], [0.74, 1.78, 12.48], [-0.35, 6.18, 12.85], [3.11, 2.15, 13.04], [1.87, 0.4, 14.18], [-0.43, 3.85, 14.37], [4.23, 0.79, 14.76], [2.03, 5.75, 14.75], [1.9, 2.67, 15.1], [-0.28, 6.24, 15.23], [3.01, 4.23, 16.56], [1.81, 0.38, 16.71], [0.7, 4.78, 17.0], [4.29, 2.23, 17.05], [3.18, 6.62, 17.29], [2.0, 2.82, 17.48], [0.43, 0.69, 18.89], [3.05, 4.43, 19.04], [2.86, 1.34, 19.32], [0.79, 6.22, 19.3], [0.6, 3.07, 19.47], [3.27, 6.81, 19.56], [-0.16, 10.78, 7.65], [2.26, 14.49, 7.74], [2.19, 11.28, 7.83], [1.03, 8.74, 7.99], [-0.14, 13.14, 8.24], [-1.21, 9.42, 8.31], [0.94, 14.69, 9.75], [-0.18, 10.92, 9.94], [-0.36, 7.81, 10.15], [2.26, 12.7, 10.19], [2.15, 9.63, 10.51], [-0.05, 13.31, 10.65], [-1.49, 11.27, 11.98], [1.04, 14.84, 12.14], [0.97, 11.74, 12.47], [-0.28, 9.25, 12.48], [-1.37, 13.65, 12.85], [2.1, 9.62, 13.04], [0.85, 7.87, 14.18], [-1.45, 11.32, 14.37], [3.23, 8.27, 14.74], [1.0, 13.22, 14.77], [0.9, 10.16, 15.1], [-1.34, 13.69, 15.28], [2.0, 11.72, 16.58], [0.85, 7.87, 16.68], [-0.32, 12.27, 17.04], [3.31, 9.7, 17.04], [2.1, 14.11, 17.38], [1.02, 10.28, 17.48], [-0.47, 8.15, 18.8], [2.05, 11.83, 19.04], [1.98, 8.75, 19.31], [-0.27, 13.69, 19.38], [-0.36, 10.48, 19.49], [2.15, 14.31, 19.79], [2.84, 12.97, 30.76], [2.8, 11.31, 28.59], [2.83, 12.97, 26.25], [2.76, 11.31, 24.05], [2.85, 12.97, 21.69], [0.43, 11.31, 30.76], [0.38, 9.65, 28.59], [0.42, 11.31, 26.25], [0.31, 9.6, 23.98], [0.34, 11.46, 21.85], [2.77, 9.65, 30.76], [2.72, 7.99, 28.59], [2.76, 9.65, 26.25], [2.66, 8.0, 23.95], [2.53, 9.86, 21.76], [0.35, 7.99, 30.76], [0.31, 6.33, 28.59], [0.35, 7.99, 26.25], [0.26, 6.35, 23.9], [0.01, 8.1, 21.38], [2.69, 6.33, 30.76], [2.64, 4.67, 28.59], [2.68, 6.33, 26.25], [2.65, 4.65, 23.96], [2.58, 6.33, 21.66], [0.28, 4.67, 30.76], [0.23, 3.01, 28.59], [0.27, 4.67, 26.25], [0.29, 2.98, 23.91], [0.35, 4.66, 21.69], [2.61, 3.0, 30.76], [2.57, 1.35, 28.59], [2.6, 3.01, 26.25], [2.62, 1.37, 23.97], [2.78, 2.97, 21.64], [0.2, 1.34, 30.76], [-1.87, 14.63, 28.59], [0.19, 1.35, 26.25], [-1.82, 14.68, 23.99], [0.4, 1.1, 21.38], [0.51, 14.63, 30.76], [0.46, 12.97, 28.59], [0.5, 14.64, 26.25], [0.45, 12.99, 24.05], [0.67, 14.62, 21.8]], "largest_force_eV_per_A": 0.051}, "run_times": ["structure search with the learned potential PET-MAD and D3 (117 atoms): 175 s on 16 vCPUs (AMD EPYC).", "r²SCAN+rVV10 relaxation of a slab in our DFT code, 3 runs (45 to 117 atoms): 84 to 322 s each on 16 vCPUs (AMD EPYC).", "r²SCAN+rVV10 single point of a slab in our DFT code, 3 runs (45 to 117 atoms): 35 to 177 s each on 16 vCPUs (AMD EPYC)."]}